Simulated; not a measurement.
{"fragment": "Ni(dmap)2", "formula": "NiC10H24N2O2", "abbreviations": {"dmap": "1-dimethylamino-2-propoxide, C5H12NO"}, "face": "Ni₂Al₃(10-11)", "about": "Part of a network of reactions for the thermal atomic layer deposition of Ni2Al3 on itself. The slab was cut from the crystal at rev-vdW-DF2's lattice (a = 4.023, c = 4.895 Å), and is 8.5 Å thick, with its lowest 56% of atoms held and Al outermost. In rev-vdW-DF2 it had the lowest surface energy of 27 endings of 9 low-index faces that aren't polar, each in its smallest cell, at chemical potentials midway between those of the film's equilibria with its two neighbouring solids. In rev-vdW-DF2's tests of this slab with Cl, CO and an adatom, a finer k-mesh than the energies' moved an energy of adsorption by up to 0.01 eV (0.9%), a wider cell (where the site was the same) by 0.01 eV (0.9%), and more held layers by 0.04 eV (2.9%), where the percentages are of those energies' mean size.", "method": "Plane-wave PAW DFT. rev-vdW-DF2 made the structures and vibrations, from starts that learned potentials proposed, and r²SCAN+rVV10, optB88-vdW and RPBE are single points on those structures. optB88-vdW is close kin to rev-vdW-DF2, so their agreement shows little, and RPBE has no dispersion, so it binds large fragments too weakly. A star marks what is adsorbed. Each fragment is alone in its cell on a clean face, where a film that grows is crowded and rough. Energies are electronic, with no zero-point energy unless they say so. The slab is Al96Ni48, with its lowest 80 atoms held, in a cell of 1.93 nm² by 27.5 Å, with a dipole correction. Its k-mesh is 2×2 shifted for structures and 3×3 for energies, which are extrapolated from a Gaussian smearing of 0.2 eV. Each energy had a search for lower electronic states. rev-vdW-DF2's also tested for a magnet, and the other methods have spin only where it found one. Free molecules and solids were relaxed in rev-vdW-DF2 too, in cells and meshes of their own, and each method has one cutoff for them and the slab. Atoms count as bonded within 1.22 times the sum of their covalent radii plus 0.1 Å, and hollows of different stacking aren't told apart. Wavenumbers are with the slab held still, so by the reduced mass the stretch of a bond to one of its atoms is too low, by up to about half where that atom is much the lighter.", "search": "The learned potential PET-MAD relaxed 112 starts, which were made by bringing the free molecule down onto the face, so a form that lies behind a barrier isn't among them. It then tried 96 changes to the lowest. Another learned potential relaxed 144 more starts. DFT relaxed 6 of the proposed structures. Its state came from none of those searches' starts, but from a second search or a saddle's descent.", "known_errors": ["Against 9 binding energies of H, O and small molecules on Ru, Rh and Ir, derived from measurements, the mean absolute error was 0.33 eV (29% of the mean size) in rev-vdW-DF2, 0.49 (43%) in r²SCAN+rVV10, 0.33 (29%) in optB88-vdW and 0.29 (25%) in RPBE. In rev-vdW-DF2, all of them were too strong. RPBE's error is mostly that of NH₃ and two alkanes, which it binds too weakly or not at all. In rev-vdW-DF2, 7 differences between them of over 0.2 eV (0.61 on average) were 25% off, and 100% had the right sign. So rev-vdW-DF2 missed our pass mark (0.2 eV and 25%, with differences under 50% off and 85% right in sign). Trends between faces are barely tested. No measured case had a halogen, a precursor or a large ligand, or was on Mo or a compound.", "In all 26 whole reactions that were checked against tabulated enthalpies (of metal halides, carbonyls and RuO₄), all four methods put the way from the gaseous precursor to the film too far uphill, by a mean 1.6 to 1.9 eV a molecule (47% to 57% of the mean size). Their spread doesn't show this error, and how it's shared among the steps is unknown.", "A random 75 early fragments were searched again, about three times as hard and from another seed. In rev-vdW-DF2 that found a state over 0.1 eV lower (3% of a mean formation energy) in 6 of them, by at most 0.8 eV. The larger ones among them had had about 50 to 65 starts on PET-MAD, where later ones have 112."], "first_starts_that_became_something_else_on_PET-MAD": {"Ni(dmap)* + dmap*": 1}, "adsorption_energy_eV": {"reaction": "Ni(dmap)2(g) → Ni(dmap)2*", "rev-vdW-DF2": -5.39, "r²SCAN+rVV10": -5.49, "optB88-vdW": -5.6, "RPBE": -3.44, "range": "2.16 eV, 43% of their mean size (0.21 eV without RPBE)", "signs": "agree"}, "formation_energy_eV": {"reaction": "Ni(solid) + 10 CH4(g) + 2 H2O(g) + 2 NH3(g) → Ni(dmap)2* + 13 H2(g)", "rev-vdW-DF2": 4.42, "r²SCAN+rVV10": 5.33, "optB88-vdW": 3.95, "RPBE": 9.14, "range": "5.19 eV, 91% of their mean size (1.38 eV without RPBE)", "signs": "agree"}, "desorption": {"about": "Whole, by detailed balance with an ideal gas, assuming that every collision sticks with no barrier, on 15 sites a nm². It may react sooner. The adsorbate's atoms vibrate harmonically on a rigid slab, with imaginary modes and those under 50 cm⁻¹ raised to that, which understates the entropy of what is loosely bound.", "°C": [200, 300, 400], "rev-vdW-DF2_zero_point_change_on_adsorbing_eV": 0.01, "free_energy_of_adsorption_at_10_Pa_eV": {"rev-vdW-DF2": [-3.9, -3.6, -3.3], "r²SCAN+rVV10": [-4.0, -3.7, -3.4], "optB88-vdW": [-4.11, -3.81, -3.51], "RPBE": [-1.94, -1.64, -1.34]}, "log10_rate_constant_per_s": {"rev-vdW-DF2": [-37.8, -28.0, -21.1], "r²SCAN+rVV10": [-38.9, -28.9, -21.8], "optB88-vdW": [-40.0, -29.8, -22.6], "RPBE": [-17.0, -10.8, -6.4], "range": [23.0, 19.0, 16.2], "range_without_RPBE": [2.2, 1.8, 1.5]}}, "in_rev-vdW-DF2": {"bonded": "Ni to 4 Al; O to 2 Al; O to 1 Al; N to 1 Al", "bonds_to_the_slab_Å": {"Ni1–Al(s)": [2.34, 2.36, 2.4, 2.46], "O8–Al(s)": [1.91, 1.97], "O27–Al(s)": [1.82], "N31–Al(s)": [2.29]}, "own_bonds_Å": {"C2–C6": 1.52, "C6–O8": 1.43, "C6–C9": 1.54, "Ni1–N12": 2.12, "C9–N12": 1.49, "N12–C13": 1.48, "N12–C17": 1.48, "C21–C25": 1.53, "Ni1–O27": 2.17, "C25–O27": 1.41, "C25–C28": 1.53, "C28–N31": 1.5, "N31–C32": 1.49, "N31–C36": 1.49}, "bader_charge_e": -3.23, "bader_charges_e": {"Ni1": -1.36, "C2": 0.02, "C6": 0.5, "O8": -1.42, "C9": 0.28, "N12": -0.93, "C13": 0.3, "C17": 0.29, "C21": 0.01, "C25": 0.56, "O27": -1.32, "C28": 0.28, "N31": -1.07, "C32": 0.27, "C36": 0.28}, "work_function_eV": {"clean": 3.88, "with_it": 2.75}, "largest_move_of_a_slab_atom_Å": 0.42, "wavenumbers_cm-1": "60 64 67 86 89 106 127 134 143 147 176 179 181 184 203 209 213 244 245 255 268 287 289 295 312 317 334 339 363 395 413 443 452 453 461 487 495 634 648 773 781 842 848 893 901 930 933 966 968 985 1003 1044 1045 1072 1074 1077 1080 1133 1144 1153 1157 1163 1167 1200 1217 1276 1299 1321 1328 1338 1341 1343 1352 1369 1372 1385 1387 1399 1407 1414 1417 1420 1425 1428 1430 1433 1434 1435 1442 1446 1447 1461 1462 2770 2825 2857 2869 2874 2879 2894 2903 2923 2926 2941 2950 2963 2994 2995 3000 3001 3006 3007 3013 3034 3050 3056 3071", "poses_and_their_eV_above_it_on_the_structures_mesh": [["Ni to 4 Al; O to 2 Al; O to 1 Al; N to 1 Al", 0.0], ["Ni to 4 Al; O to 1 Al; N to 1 Al; O to 2 Al", 0.13], ["Ni to 4 Al; O to 2 Al; O to 1 Al", 0.29], ["Ni to 4 Al; O to 1 Al; O to 2 Al", 0.41]], "structure_Å": "Ni1 0.00 0.00 1.50; C2 -2.18 3.61 3.72; H3 -2.54 4.55 3.29; H4 -2.68 3.46 4.69; H5 -1.10 3.71 3.89; C6 -2.51 2.46 2.77; H7 -3.61 2.53 2.56; O8 -1.81 2.64 1.54; C9 -2.35 1.03 3.28; H10 -2.78 0.99 4.30; H11 -2.96 0.37 2.64; N12 -1.00 0.40 3.32; C13 -0.07 1.17 4.17; H14 0.21 2.10 3.66; H15 0.83 0.58 4.35; H16 -0.54 1.41 5.15; C17 -1.19 -0.96 3.89; H18 -0.24 -1.50 3.89; H19 -1.90 -1.52 3.27; H20 -1.58 -0.90 4.93; C21 2.92 -2.87 3.38; H22 3.52 -2.97 4.29; H23 2.05 -3.54 3.45; H24 3.52 -3.20 2.52; C25 2.42 -1.44 3.19; H26 1.76 -1.24 4.06; O27 1.60 -1.35 2.04; C28 3.42 -0.28 3.28; H29 2.87 0.62 2.95; H30 3.68 -0.14 4.35; N31 4.71 -0.28 2.52; C32 5.30 1.06 2.80; H33 5.41 1.20 3.89; H34 6.29 1.13 2.32; H35 4.65 1.85 2.40; C36 5.65 -1.27 3.11; H37 5.34 -2.29 2.86; H38 5.67 -1.15 4.21; H39 6.65 -1.11 2.70; Al(s) -0.92 -1.51 -0.07; Al(s) 1.11 1.46 -0.05; Al(s) -1.53 1.21 0.21; Al(s) 1.75 -1.17 0.24; Al(s) -2.14 3.89 0.13; Al(s) 4.65 -0.55 0.25"}, "run_times": ["a search for a fragment's poses with the learned potential PET-MAD (183 atoms): 2,206 s on 16 vCPUs (Intel Xeon).", "relaxations with a learned potential, and not DFT (183 atoms): 48 s on one shared H100.", "rev-vdW-DF2 relaxation of a slab, 7 runs (144 to 183 atoms): 128 to 1,679 s each on 16 vCPUs (AMD EPYC, Intel Xeon).", "rev-vdW-DF2 single point on a slab, with a search for lower electronic states, 2 runs (144 atoms): 99 to 707 s each on 16 vCPUs (AMD EPYC, Intel Xeon).", "r²SCAN+rVV10 single point on a slab, with a search for lower electronic states, 2 runs (144 to 183 atoms): 380 to 831 s each on 16 vCPUs (Intel Xeon).", "optB88-vdW single point on a slab, with a search for lower electronic states, 2 runs (144 to 183 atoms): 102 to 104 s each on 16 vCPUs (AMD EPYC).", "RPBE single point on a slab, with a search for lower electronic states, 2 runs (144 to 183 atoms): 76 to 91 s each on 16 vCPUs (AMD EPYC).", "a run of the DFT code that needed more memory (183 atoms): 267 s on 16 vCPUs (AMD EPYC).", "rev-vdW-DF2 single point on a slab, with a search for lower electronic states (183 atoms): 438 s on 32 vCPUs (Intel Xeon).", "rev-vdW-DF2 force constants of an adsorbate by finite differences in the DFT code, 7 runs (183 atoms): 1,265 to 2,718 s each on 16 vCPUs (AMD EPYC, Intel Xeon)."]}